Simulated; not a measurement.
{"formula": "WAl6Ge", "space_group": "Pm-3", "property": "plasma frequency and Fermi velocity", "method": {"name": "r²SCAN", "program": "The DFT code and BoltzTraP2 26.3.1", "known_error": "In our tests on 28 metals, its plasma frequencies missed the measured ones by 13% in the median and were mostly too high, most of all in the magnets Fe and FeSn, at 1.7 and 2.6 times the measured."}, "notes": ["BoltzTraP2 interpolated the bands from 119 irreducible k-points. The sums over the Fermi surface are at 300 K, without spin–orbit coupling. The plasma frequency is Drude's, unscreened. All electrons are taken to have one mean free path λ, which isn't calculated. Correlations that make electrons heavier are left out."], "values": {"plasma_frequency_eV": 3.44, "rms_fermi_velocity_1e5_m_per_s": 4.58, "resistivity_times_mean_free_path_1e-16_ohm_m2": 22.9}, "structure": {"cell": {"a": 4.996}, "sites": [["W", "1a", 0, 0, 0], ["Al", "6f", 0.2443, 0, 0.5], ["Ge", "1b", 0.5, 0.5, 0.5]], "relaxed_in": "r²SCAN", "starting_structure": "a calculated one from the Materials Project"}, "ground_state": {"method": "r²SCAN", "program": "dft", "energy_above_hull_meV_per_atom": 50, "magnetic_order": "none"}, "notes_on_the_results": {"notes": ["On their own k-mesh, these sums have 0.34 states per eV and atom at the Fermi level."]}, "run_times": {"this_property": ["r²SCAN single point with band energies, 2 runs (8 atoms, 432 k-points): 8 s (bands at 48 k-points) and 9 s (bands at 119 k-points) on 4 vCPUs (AMD EPYC).", "r²SCAN single point with band energies (8 atoms, 432 k-points, bands at 320 k-points): 9 s on 16 vCPUs (AMD EPYC).", "BoltzTraP2, band interpolation and Boltzmann transport, 2 runs (8 atoms, 5 bands): 10 s (48 irreducible k-points) and 11 s (119 irreducible k-points) on 4 vCPUs (Intel Xeon).", "Together these used 4.9 vCPU-minutes."]}}